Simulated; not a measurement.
{"formula": "Ba2Pd4InAs3", "space_group": "P-4m2", "property": "plasma frequency and Fermi velocity", "method": {"name": "r²SCAN", "program": "The DFT code and BoltzTraP2 26.3.1", "known_error": "In our tests on 28 metals, its plasma frequencies missed the measured ones by 13% in the median and were mostly too high, most of all in the magnets Fe and FeSn, at 1.7 and 2.6 times the measured."}, "notes": ["BoltzTraP2 interpolated the bands from 234 irreducible k-points. The sums over the Fermi surface are at 300 K, without spin–orbit coupling. The plasma frequency is Drude's, unscreened. All electrons are taken to have one mean free path λ, which isn't calculated. Correlations that make electrons heavier are left out."], "values": {"plasma_frequency_eV": 3.76, "rms_fermi_velocity_1e5_m_per_s": 4.39, "resistivity_times_mean_free_path_1e-16_ohm_m2": 16.4, "lowest_plasma_frequency_eV": 2.28, "highest_plasma_frequency_eV": 4.32, "resistivity_times_mean_free_path_along_best_axis_1e-16_ohm_m2": 12.7, "resistivity_times_mean_free_path_along_worst_axis_1e-16_ohm_m2": 40.0}, "structure": {"cell": {"a": 4.543, "c": 10.568}, "sites": [["Ba", "2g", 0, 0.5, 0.2411], ["Pd", "1a", 0, 0, 0], ["Pd", "1b", 0.5, 0.5, 0], ["Pd", "2g", 0, 0.5, 0.6368], ["In", "1c", 0.5, 0.5, 0.5], ["As", "1d", 0, 0, 0.5], ["As", "2g", 0, 0.5, 0.8805]], "relaxed_in": "r²SCAN", "starting_structure": "a calculated one from the Alexandria database"}, "ground_state": {"method": "r²SCAN", "program": "dft", "energy_above_hull_meV_per_atom": 74, "magnetic_order": "none"}, "notes_on_the_results": {"notes": ["The plasma frequency is 4.32 eV in the ab plane and 2.28 along c, with a root mean square of 3.76. On their own k-mesh, these sums have 0.61 states per eV and atom at the Fermi level.", "The resistivity times λ is 12.7 × 10⁻¹⁶ Ω m² in the ab plane and 40.0 along c, with a harmonic mean of 16.4."]}, "run_times": {"this_property": ["r²SCAN single point with band energies (10 atoms, 196 k-points, bands at 42 k-points): 44 s on 4 vCPUs (Intel Xeon).", "r²SCAN single point with band energies, 4 runs (10 atoms, 196 k-points): from 18 s (bands at 105 k-points) to 42 s (bands at 320 k-points) on 16 vCPUs, summing to 2.0 min.", "BoltzTraP2, band interpolation and Boltzmann transport, 3 runs (10 atoms, 6 bands): from 4 s (42 irreducible k-points) to 4 s (234 irreducible k-points) on 4 vCPUs (Intel Xeon), summing to 12 s.", "Together these used 36 vCPU-minutes."]}}